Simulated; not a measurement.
{"formula": "Cs2PoCl6", "space_group": "Fm-3m", "property": "Bader charges", "method": {"name": "r²SCAN+rVV10, with Bader's analysis of the density", "program": "our DFT code", "known_error": "In our tests on over 100 crystals, our DFT code's and VASP's mean charges of an element differed by 0.01 e in the median, and by about 0.3 e at most, in perchlorates, where our DFT code's match a calculation with all the electrons."}, "notes": ["A Bader charge is not an oxidation state: in a salt it's usually smaller, and in an alloy it also counts how the atoms share the space.", "Our own script averages the atoms' charges, and gives any maximum of the density on a bond between two like atoms of a non-metal or metalloid to those atoms.", "The values leave out spin–orbit coupling.", "The remaining notes are on the crystal's structure and ground state.", "Nearly all the compounds of Po from which the hull is built are copies of like elements' compounds, so a missing competing phase is likelier than usual.", "Without spin–orbit coupling, the gap in r²SCAN+rVV10 of a compound of Pb, Bi or Po can be far wider than the real one, as it is in PbTe and Bi₂Te₃.", "With spin–orbit coupling a gap in r²SCAN+rVV10 is usually too narrow, so it needn't be nearer the real one than the gap without."], "values": {"mean_charges_e": {"Cs": 0.88, "Po": 1.99, "Cl": -0.63}, "mean_basin_volumes_Å3": {"Cs": 37.0, "Po": 18.1, "Cl": 32.2}}, "structure": {"cell": {"a": 10.457}, "sites": [["Cs", "8c", 0.25, 0.25, 0.25], ["Po", "4a", 0, 0, 0], ["Cl", "24e", 0.2493, 0, 0]], "relaxed_in": "r²SCAN+rVV10", "starting_structure": "a calculated one, made by putting other elements into a structure from the Materials Project or the Crystallography Open Database, with its cell estimated from like compounds, by learned potentials and a fit to DFT's volumes"}, "ground_state": {"method": "r²SCAN+rVV10", "program": "our DFT code", "energy_above_hull_meV_per_atom": 0, "magnetic_order": "none"}, "run_times": {"this_property": ["Our DFT code, r²SCAN+rVV10 single point with Bader charges (9 atoms, 5×5×5 k-mesh): 13 s on 4 vCPUs (Intel Xeon)."]}}